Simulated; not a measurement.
{"formula": "BaAg2SnTeS3", "space_group": "P1", "property": "relaxed structure and formation energy", "method": {"name": "r²SCAN+rVV10", "program": "dft", "known_error": "On compounds with a large volume per atom in our tests, it missed measured formation enthalpies by 0.06 eV per atom and volumes by 1.7% on average. Its competing phases and elements may have used any of our builds. Put on one zero, their energies agreed within 0.13 meV per atom in nine of ten, but about one magnetic run in fifty ended in another state."}, "notes": ["A learned potential took the relaxation's first steps, and DFT finished it. No distortion of lower symmetry was looked for, except any that an order of spins or orbitals brings, so the crystal may be unstable against one.", "The values with spin–orbit coupling rest on a further run, with no atom moved. All the others leave it out.", "The hull is built from a list of measured and predicted phases of these elements, in the same method. Most of those were relaxed by a learned potential and then loosely by DFT, which in a few left the potential's cell as it was.", "In our tests the cohesive energies of 22 transition metals missed by 0.4 eV per atom on average, and a compound carries its elements' errors in proportion.", "A label such as Ag1 counts that element's sites, in the structure's order.", "Our list of phases has no other structure of this formula, so none was compared.", "r²SCAN+rVV10 puts Cu's and Ag's filled d levels too high, so such a compound's gap is typically 0.6 to 1.1 eV too narrow, and can close."], "structure": {"cell": {"a": 6.389, "b": 6.461, "c": 6.669, "alpha": 112.55, "beta": 114.4, "gamma": 99.25}, "sites": [["Ag", "1a", 0, 0, 0], ["Ag", "1a", 0.3959, 0.3337, 0.018], ["Ba", "1a", 0.2113, 0.6538, 0.5408], ["Sn", "1a", 0.661, 0.1116, 0.4729], ["Te", "1a", 0.0372, 0.5102, 0.9189], ["S", "1a", 0.2908, 0.143, 0.4709], ["S", "1a", 0.6545, 0.1035, 0.1055], ["S", "1a", 0.7195, 0.7677, 0.5132]], "relaxed_in": "r²SCAN+rVV10", "before_relaxation": {"source": "a calculated one from the Open Quantum Materials Database", "space_group": "P1", "cell": {"a": 6.568, "b": 6.623, "c": 6.81, "alpha": 111.63, "beta": 116.04, "gamma": 99.31}, "sites": [["Ag", "1a", 0, 0, 0], ["Ag", "1a", 0.3962, 0.3311, 0.0096], ["Ba", "1a", 0.2117, 0.673, 0.5291], ["Sn", "1a", 0.6694, 0.1316, 0.4765], ["Te", "1a", 0.0627, 0.5264, 0.9123], ["S", "1a", 0.3006, 0.1606, 0.4644], ["S", "1a", 0.6623, 0.12, 0.1099], ["S", "1a", 0.7259, 0.7944, 0.5253]]}}, "values": {"formation_energy_eV_per_atom": -0.832, "energy_above_hull_meV_per_atom": 56, "cohesive_energy_eV_per_atom": 3.8, "band_gap_eV": 0.79, "gap_is_direct": false, "least_direct_gap_eV": 0.91, "density_g_per_cm3": 5.39, "volume_Å3_per_atom": 26.77, "magnetic_order": "none", "formation_energy_with_spin_orbit_eV_per_atom": -0.828, "band_gap_with_spin_orbit_eV": 0.78, "least_direct_gap_with_spin_orbit_eV": 0.9, "dimensions_of_bonding": 3, "is_polar": true, "nearest_neighbours_Å": {"Sn–S": 2.4, "Ag–S": 2.44, "Ag–Te": 2.67, "Ba–S": 3.28}, "neighbours": {"Ag1": "3 S (1 at 2.56, 1 at 2.57 and 1 at 2.69 Å), 1 Ag at 2.98 Å and 2 Te at 3.07 and 3.53 Å", "Ag2": "3 S (1 at 2.44, 1 at 2.90 and 1 at 3.09 Å), 1 Te at 2.67 Å and 1 Ag at 2.98 Å [AgS₃Te, with angles of 91 to 167°]", "Ba": "6 S at 3.28 to 3.63 Å and 2 Te at 3.49 and 3.50 Å [BaS₆Te₂ triangular dodecahedron]", "Sn": "3 S (1 at 2.40 and 2 at 2.41 Å) and 1 Te at 2.74 Å [SnS₃Te tetrahedron, angles 104 to 113°]", "Te": "3 Ag (1 at 2.67, 1 at 3.07 and 1 at 3.53 Å), 1 Sn at 2.74 Å and 2 Ba at 3.49 and 3.50 Å", "S1 and S3": "1 Sn at 2.40 to 2.41 Å, 2 Ag (1 at 2.56 to 2.57 and 1 at 2.90 to 3.09 Å) and 2 Ba at 3.29 to 3.36 Å", "S2": "1 Sn at 2.41 Å, 2 Ag at 2.44 and 2.69 Å and 2 Ba at 3.28 and 3.63 Å"}, "shortest_distances_of_other_pairs_Å": {"Ag–Sn": 3.7, "Ag–Ba": 3.89}, "lowest_mixture_of_other_formulas": [{"formula": "BaSnS3", "space_group": "Pnma", "share_of_atoms": 0.625, "formation_energy_eV_per_atom": -1.373, "structure_is_from": "the Materials Project"}, {"formula": "Ag2Te", "space_group": "P2_1/c", "share_of_atoms": 0.375, "formation_energy_eV_per_atom": -0.081, "structure_is_from": "the Materials Project"}], "energy_above_that_mixture_meV_per_atom": 56}, "notes_on_the_results": {"notes": ["Through its 2 Te and 3 S, Ag1 shares a face with 1 Ba, edges with 3 Ba and 1 Sn, and corners with 7 Ag (Ag–Te/S–Ag 55 to 157°), 1 Ba and 3 Sn. Through its 1 Te and 3 S, Ag2 shares edges with 4 Ba, and corners with 5 Ag (Ag–Te/S–Ag 55 to 154°) and 4 Sn. Through its 2 Te and 6 S, Ba shares a face with 1 Ag, edges with 7 Ag and 2 Sn, and corners with 1 Ag, 8 Ba and 4 Sn. Through its 1 Te and 3 S, Sn shares edges with 1 Ag and 2 Ba, and corners with 7 Ag and 4 Ba.", "The formation energy is relative to fcc Ag, bcc Ba, grey Sn, trigonal Te and orthorhombic S₈.", "No moments survive from a start with parallel spins.", "The band gap is indirect, from the zone-boundary point k = (0.5, 0.5, −0.5) to Γ. The least direct gap lies at the zone-boundary point k = (0.5, 0.5, −0.5). Here k is in the reciprocal axes of the conventional cell."]}, "run_times": {"relaxation_and_ground_state": ["The learned potential PET-MAD, first guess at the structure, which DFT may not use (8 atoms): 13 s on 4 vCPUs (AMD EPYC).", "r²SCAN+rVV10 single point, 2 runs (8 atoms): 17 s (4×4×4 k-mesh) and 22 s (48 k-points, spin-polarised) on 4 vCPUs (AMD EPYC).", "r²SCAN+rVV10 single point, 2 runs (8 atoms): 11 s (180 k-points) and 22 s (6×6×6 k-mesh) on 16 vCPUs.", "r²SCAN+rVV10 relaxation (8 atoms, 100 k-points, 7 steps): 26 s on 16 vCPUs (AMD EPYC).", "r²SCAN+rVV10 single point with band energies, 3 runs (8 atoms, 5×5×5 k-mesh): from 10 s (bands at 30 k-points) to 22 s (bands at 322 k-points) on 16 vCPUs (AMD EPYC), summing to 46 s.", "r²SCAN+rVV10+SOC single point with band energies (8 atoms, 4×4×4 k-mesh, bands at 13 k-points): 17 s on 16 vCPUs (AMD EPYC).", "Together these used 36 vCPU-minutes."]}}